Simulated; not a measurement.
{"formula": "Tl(IO3)3", "space_group": "R-3", "property": "phonon spectrum", "method": {"name": "harmonic phonons by finite displacements in r²SCAN+rVV10", "program": "The DFT code for the forces and phonopy 4.13 for the interpolation, with our own scripts for the force constants and sums", "known_error": "In our tests of r²SCAN on insulators without moments, the highest optical frequency at Γ, without any longitudinal shift, was typically 1.3% from the measured one (91 crystals) and the entropy at 298 K 1.2% (62), with nine in ten within about 6 and 4%, but one soft polar mode was 30% too low."}, "notes": ["The force constants are from frozen waves at 4 distinct wavevectors, on a superlattice that is at least 14 Å across.", "The LO–TO splitting is from Born charges and ε∞ found by perturbation theory with r²SCAN.", "The optical frequencies at Γ are without the shift of the longitudinal modes.", "The sums over the modes are given whether or not the crystal survives to each temperature, and leave out anharmonicity and thermal expansion.", "An instability between the calculated wavevectors could be missed, as could a weak one to a uniform strain.", "The Debye temperature is that of a Debye spectrum with the same mean frequency, and can lie far from the usual one, which rests on the sound waves.", "Wavevectors q are in the reciprocal axes of the conventional cell.", "The vibrations are calculated without spin–orbit coupling, which can shift them with such heavy atoms.", "The remaining notes are on the crystal's structure and ground state.", "The gap in r²SCAN+rVV10 is typically 20 to 30% too narrow, by our tests."], "caution": "Some of these results are doubtful; see the notes after them.", "values": {"has_imaginary_modes": null, "highest_frequency_cm-1": 825, "optical_frequencies_at_gamma_cm-1": [55, 55, 57, 62, 67, 67, 78, 78, 82, 88, 96, 96, 102, 102, 119, 121, 121, 124, 126, 126, 138, 143, 150, 150, 172, 172, 172, 200, 208, 208, 219, 219, 220, 250, 254, 254, 257, 266, 266, 307, 321, 321, 353, 357, 357, 363, 366, 366, 370, 379, 379, 393, 393, 408, 413, 413, 421, 667, 667, 680, 680, 706, 714, 715, 715, 730, 730, 736, 778, 778, 786, 786, 787, 798, 805], "highest_longitudinal_frequency_at_gamma_cm-1": 814, "frequencies_at_zone_boundary_cm-1": {"q = (0, 1/2, 1)": [14, 27, 47, 52, 56, 59, 61, 62, 71, 72, 74, 84, 89, 94, 98, 100, 102, 106, 119, 124, 128, 134, 135, 135, 146, 147, 156, 165, 171, 175, 207, 213, 214, 217, 220, 222, 244, 256, 259, 263, 264, 273, 299, 323, 334, 348, 357, 358, 361, 371, 375, 376, 379, 385, 395, 403, 409, 409, 422, 422, 655, 657, 676, 678, 712, 714, 729, 730, 733, 734, 744, 776, 779, 782, 789, 795, 811, 820], "q = (1/2, 0, 1/2)": [19, 36, 40, 41, 50, 50, 58, 64, 73, 80, 83, 86, 93, 93, 96, 102, 104, 114, 120, 122, 128, 132, 134, 146, 146, 153, 156, 159, 167, 176, 202, 205, 211, 215, 219, 230, 248, 254, 258, 262, 268, 274, 299, 324, 337, 347, 355, 356, 360, 369, 375, 377, 380, 380, 392, 400, 408, 411, 419, 421, 662, 663, 675, 679, 711, 722, 725, 728, 729, 732, 766, 768, 778, 785, 793, 795, 811, 813], "q = (0, 0, 3/2)": [42, 48, 48, 50, 52, 52, 59, 59, 66, 74, 74, 78, 78, 94, 94, 97, 97, 114, 114, 114, 124, 124, 134, 140, 159, 159, 160, 161, 161, 168, 215, 215, 217, 217, 218, 219, 250, 258, 258, 261, 261, 266, 313, 315, 315, 358, 361, 361, 371, 374, 375, 375, 380, 380, 408, 408, 408, 408, 413, 423, 659, 659, 687, 687, 712, 719, 719, 722, 726, 726, 739, 771, 771, 786, 786, 798, 815, 824]}, "dispersion_cm-1": {"(ζ, 0, 0)": {"ζ = 0": [0, 0, 0, 55, 55, 57, 62, 67, 67, 78, 82, 88, 94, 96, 96, 102, 111, 119, 121, 124, 126, 126, 136, 138, 143, 150, 150, 172, 172, 180, 200, 208, 213, 219, 219, 220, 250, 254, 257, 261, 266, 266, 307, 321, 343, 353, 357, 357, 363, 366, 368, 370, 379, 379, 393, 404, 408, 413, 413, 421, 667, 667, 680, 704, 706, 713, 715, 715, 729, 736, 766, 778, 786, 786, 787, 798, 805, 814], "ζ = 3/4*": [28, 33, 40, 52, 53, 56, 60, 64, 69, 74, 80, 81, 88, 93, 96, 98, 105, 105, 116, 119, 125, 129, 133, 142, 148, 153, 159, 164, 167, 173, 208, 210, 214, 216, 220, 225, 247, 255, 256, 263, 266, 269, 304, 320, 326, 353, 357, 360, 367, 369, 373, 378, 381, 382, 396, 402, 409, 412, 418, 422, 658, 661, 683, 683, 709, 718, 719, 726, 729, 736, 739, 773, 778, 785, 788, 795, 811, 823], "ζ = 3/2": [14, 27, 47, 52, 56, 59, 61, 62, 71, 72, 74, 84, 89, 94, 98, 100, 102, 106, 119, 124, 128, 134, 135, 135, 146, 147, 156, 165, 171, 175, 207, 213, 214, 217, 220, 222, 244, 256, 259, 263, 264, 273, 299, 323, 334, 348, 357, 358, 361, 371, 375, 376, 379, 385, 395, 403, 409, 409, 422, 422, 655, 657, 676, 678, 712, 714, 729, 730, 733, 734, 744, 776, 779, 782, 789, 795, 811, 820]}, "(ζ, ζ, 0)": {"ζ = 0": [0, 0, 0, 55, 55, 57, 62, 67, 67, 78, 82, 88, 94, 96, 96, 102, 111, 119, 121, 124, 126, 126, 136, 138, 143, 150, 150, 172, 172, 180, 200, 208, 213, 219, 219, 220, 250, 254, 257, 261, 266, 266, 307, 321, 343, 353, 357, 357, 363, 366, 368, 370, 379, 379, 393, 404, 408, 413, 413, 421, 667, 667, 680, 704, 706, 713, 715, 715, 729, 736, 766, 778, 786, 786, 787, 798, 805, 814], "ζ = 1/3": [4, 38, 42, 43, 48, 54, 62, 64, 73, 75, 78, 88, 90, 94, 96, 100, 107, 110, 120, 125, 132, 133, 134, 140, 146, 151, 157, 158, 169, 177, 204, 208, 212, 217, 220, 225, 247, 255, 259, 264, 268, 272, 297, 328, 329, 351, 355, 359, 361, 368, 373, 375, 380, 384, 396, 399, 405, 414, 420, 421, 654, 665, 670, 674, 719, 722, 724, 729, 731, 732, 752, 774, 781, 785, 789, 794, 810, 820], "ζ = 1/2": [14, 27, 47, 52, 56, 59, 61, 62, 71, 72, 74, 84, 89, 94, 98, 100, 102, 106, 119, 124, 128, 134, 135, 135, 146, 147, 156, 165, 171, 175, 207, 213, 214, 217, 220, 222, 244, 256, 259, 263, 264, 273, 299, 323, 334, 348, 357, 358, 361, 371, 375, 376, 379, 385, 395, 403, 409, 409, 422, 422, 655, 657, 676, 678, 712, 714, 729, 730, 733, 734, 744, 776, 779, 782, 789, 795, 811, 820]}, "(0, 0, ζ)": {"ζ = 0": [0, 0, 0, 55, 55, 57, 63, 67, 67, 78, 78, 87, 88, 96, 96, 102, 102, 120, 121, 121, 124, 126, 126, 138, 150, 150, 150, 172, 172, 172, 203, 208, 208, 219, 219, 220, 250, 254, 254, 258, 266, 266, 307, 321, 321, 357, 357, 359, 366, 366, 370, 379, 379, 388, 393, 393, 408, 413, 413, 428, 667, 667, 680, 680, 713, 715, 715, 729, 729, 735, 736, 778, 778, 786, 786, 795, 805, 812], "ζ = 3/4*": [32, 32, 36, 53, 53, 56, 63, 63, 65, 75, 75, 88, 88, 88, 99, 100, 100, 111, 113, 113, 120, 127, 127, 145, 151, 151, 156, 168, 169, 169, 209, 211, 211, 221, 221, 221, 248, 253, 253, 264, 266, 266, 308, 319, 319, 358, 361, 361, 366, 366, 371, 380, 380, 381, 399, 399, 411, 413, 413, 424, 662, 662, 686, 686, 710, 716, 716, 728, 729, 729, 737, 773, 773, 788, 788, 794, 810, 823], "ζ = 3/2": [42, 48, 48, 50, 52, 52, 59, 59, 66, 74, 74, 78, 78, 94, 94, 97, 97, 114, 114, 114, 124, 124, 134, 140, 159, 159, 160, 161, 161, 168, 215, 215, 217, 217, 218, 219, 250, 258, 258, 261, 261, 266, 313, 315, 315, 358, 361, 361, 371, 374, 375, 375, 380, 380, 408, 408, 408, 408, 413, 423, 659, 659, 687, 687, 712, 719, 719, 722, 726, 726, 739, 771, 771, 786, 786, 798, 815, 824]}}, "density_of_states": {"bin_width_cm-1": 50, "percent_of_modes": [5, 14, 13, 6, 9, 7, 4, 13, 6, 0, 0, 0, 0, 5, 8, 7, 3]}, "mean_frequency_cm-1": 332, "mean_frequency_by_element_cm-1": {"Tl": 103, "I": 189, "O": 405}, "debye_temperature_of_the_mean_frequency_K": 637, "widest_gap_cm-1": 226, "branch_groups": [{"branches": 30, "range_cm-1": [0, 180], "kinetic_energy_percent": {"I": 45, "O": 37, "Tl": 18}}, {"branches": 6, "range_cm-1": [200, 230], "kinetic_energy_percent": {"O": 91}}, {"branches": 6, "range_cm-1": [244, 274], "kinetic_energy_percent": {"O": 77, "I": 18}}, {"branches": 18, "range_cm-1": [298, 428], "kinetic_energy_percent": {"O": 92}}, {"branches": 18, "range_cm-1": [654, 825], "kinetic_energy_percent": {"O": 90, "I": 10}}], "zero_point_energy_meV_per_atom": 61.7, "vibrational_free_energy_meV_per_atom": {"50 K": 61, "100 K": 58, "200 K": 43, "298 K": 21, "600 K": -84, "1000 K": -278}, "vibrational_entropy_J_per_K_mol_atoms": {"50 K": 3.6, "100 K": 9.0, "200 K": 18.2, "298 K": 25.4, "600 K": 40.4, "1000 K": 52.5}, "isochoric_heat_capacity_J_per_K_mol_atoms": {"50 K": 5.4, "100 K": 10.4, "200 K": 16.2, "298 K": 19.4, "600 K": 23.1, "1000 K": 24.2}, "isochoric_specific_heat_at_298_K_J_per_g_K": 0.346, "mean_on_site_force_constant_N_per_m": {"Tl": 208, "I": 574, "O": 209}, "rms_displacement_along_one_axis_at_298_K_Å": null, "rms_displacement_along_one_axis_at_0_K_Å": null, "rms_displacement_by_axis_at_298_K_Å": null}, "structure": {"cell": {"a": 9.829, "c": 14.155}, "sites": [["Tl", "6c", 0, 0, 0.1751], ["I", "18f", 0.0033, 0.2958, 0.5837], ["O", "18f", 0.0379, 0.1914, 0.2779], ["O", "18f", 0.0357, 0.7546, 0.5407], ["O", "18f", 0.0522, 0.2101, 0.9113]], "relaxed_in": "r²SCAN+rVV10", "starting_structure": "a calculated one from the Materials Project"}, "ground_state": {"method": "r²SCAN+rVV10", "program": "dft", "energy_above_hull_meV_per_atom": 0, "magnetic_order": "none"}, "notes_on_the_results": {"notes": ["No mode is imaginary at the wavevectors that were calculated. Between them the interpolation dips to 13i cm⁻¹ in a few modes, which is probably its own error. Calculated directly at q = (1/3, 1/3, 0), where it gave 9i, the lowest mode is 4 cm⁻¹. The interpolation dips at q = (1/3, 1/3, 1/2) too, where there is no direct result.", "The zone's boundary is listed only where a wave doubles the cell. The softest mode there has 69% of its kinetic energy on I and 27% on O. O moves furthest.", "The displacements are unsettled and may be far off, and the sums at 50 to 200 K are less sure than the rest, since they rest on the longest waves, which the interpolation makes too soft.", "A mode at Γ or on the zone's boundary is too soft, beside the calculation's noise, to be sure of its frequency or that it's real.", "The dispersion's lines are in the reciprocal axes of the conventional cell, and run from Γ up to the wave that doubles the primitive cell. A point with * is interpolated, which is least sure for the lowest branches, and can make a real mode imaginary. At ζ = 0 the longitudinal modes have their shift for that direction. Here the interpolation may well make the lowest modes too soft."]}, "run_times": {"this_property": ["r²SCAN+rVV10 single point, 199 runs: from 10 s (26 atoms, 4×4×4 k-mesh) to 63 s (78 atoms, 18 k-points) on 16 vCPUs (AMD EPYC), summing to 2.0 h.", "r²SCAN DFPT permittivity and Born charges with their ground state (26 atoms, 50 k-points, further k-points of its own for the field's response): 20 s on 16 vCPUs (AMD EPYC).", "phonopy, phonon spectrum and thermal properties from given force constants (26 atoms): 6 s on 4 vCPUs (AMD EPYC).", "phonopy, phonon density of states from given force constants (26 atoms): 3 s on 4 vCPUs (AMD EPYC).", "phonopy, phonon dispersion from given force constants (26 atoms): 2 s on 4 vCPUs (AMD EPYC).", "Together these used 31 vCPU-hours."]}}